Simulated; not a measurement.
{"formula": "C7H9BrClNO4", "space_group": "P-1", "property": "effective masses", "method": {"name": "r²SCAN+rVV10 without spin–orbit coupling or phonons, as the bare bands' conductivity masses, averaged over each edge's carriers at 300 K", "program": "The DFT code and BoltzTraP2 26.3.1"}, "notes": ["A carrier's mass is the harmonic mean over directions.", "The distance to the next band is the least at one k-point, among the states within 0.1 eV of the edge.", "A density-of-states mass gives the effective density of states at 300 K, and can lie under the conductivity mass where a band isn't parabolic.", "Values are capped at 50 mₑ. A heavier mass is only rough, and the interpolation's noise can make it far too light.", "Coordinates of k are in the reciprocal axes of the conventional cell.", "The remaining notes are on the crystal's structure and ground state.", "In a crystal of molecules, the gap in r²SCAN+rVV10 was typically 35 to 45% narrower than by G₀W₀ in our tests."], "structure": {"cell": {"a": 4.838, "b": 6.668, "c": 15.793, "alpha": 99.02, "beta": 96.03, "gamma": 102.65}, "sites": [["C", "2i", 0.0241, 0.2682, 0.2016], ["C", "2i", 0.0102, 0.8866, 0.673], ["C", "2i", 0.0825, 0.1173, 0.2469], ["C", "2i", 0.1167, 0.5836, 0.7656], ["C", "2i", 0.1581, 0.7417, 0.6412], ["C", "2i", 0.2135, 0.5854, 0.6854], ["C", "2i", 0.3698, 0.428, 0.6502], ["H", "2i", 0.0317, -0.0022, 0.3644], ["H", "2i", 0.0664, 0.7369, 0.9302], ["H", "2i", 0.157, 0.4667, 0.8029], ["H", "2i", 0.1945, 0.0036, 0.2202], ["H", "2i", 0.1939, 0.1464, 0.096], ["H", "2i", 0.2555, 0.408, 0.1147], ["H", "2i", 0.2525, 0.3338, 0.5887], ["H", "2i", 0.3991, 0.3254, 0.6959], ["H", "2i", 0.4206, 0.4943, 0.3635], ["O", "2i", 0.1786, 0.1917, 0.9345], ["O", "2i", 0.3434, 0.6647, 0.9975], ["O", "2i", 0.4609, 0.6807, 0.1478], ["O", "2i", 0.4688, 0.9928, 0.0942], ["N", "2i", 0.1072, 0.2706, 0.1154], ["Br", "2i", 0.2966, 0.7639, 0.534], ["Cl", "2i", 0.4758, 0.2131, 0.9243]], "relaxed_in": "r²SCAN+rVV10", "starting_structure": "a measured one from the Crystallography Open Database"}, "values": {"electron_mass_mₑ": 4.9, "electron_masses_by_direction_mₑ": {"at 23° from the normal to the bc plane": 2.9, "at 10° from [1−10]": 3.9, "normal to the ab plane": "over 50"}, "electron_density_of_states_mass_mₑ": 4.1, "effective_density_of_conduction_states_at_300_K_per_cm3": 2.1e+20, "conduction_bottom_at": "zone-boundary point k = (0, 0.5, 0)", "distance_to_the_next_conduction_band_eV": 0.06, "hole_mass_mₑ": 4.8, "hole_masses_by_direction_mₑ": {"at 6° from a": 2.1, "at 7° from b": 7.7, "normal to the ab plane": "over 50"}, "hole_density_of_states_mass_mₑ": 4.5, "effective_density_of_valence_states_at_300_K_per_cm3": 2.4e+20, "valence_top_at": "zone-boundary point k = (0.5, −0.5, 0)", "distance_to_the_next_valence_band_eV": 0.05}, "ground_state": {"method": "r²SCAN+rVV10", "program": "dft", "energy_above_hull_meV_per_atom": 539, "magnetic_order": "none"}, "notes_on_the_results": {"notes": ["Electrons, whose edge lies at the zone-boundary point k = (0, 0.5, 0): 2.91 mₑ at 23° from the normal to the bc plane, 3.86 at 10° from [1−10] and 130 normal to the ab plane, with a harmonic mean of 4.92. Their density-of-states mass, with all bands and valleys, is 4.11 mₑ. At the edge's own wavevector, the next band lies 0.09 eV higher. Among the states within 0.1 eV of the edge, that vertical distance falls to about 0.06 eV.", "Holes, whose edge lies at the zone-boundary point k = (0.5, −0.5, 0): 2.06 mₑ at 6° from a, 7.66 at 7° from b and 260 normal to the ab plane, with a harmonic mean of 4.83. Their density-of-states mass, with all bands and valleys, is 4.46 mₑ. At the edge's own wavevector, the next band lies 0.23 eV lower. Among the states within 0.1 eV of the edge, that vertical distance falls to about 0.05 eV.", "The remaining notes are on the crystal's structure and ground state.", "Its volume ends 7% smaller than in the measured structure from which it began. The calculation leaves out thermal and zero-point expansion."], "on_the_method": {"known_error": "We have no test on crystals of molecules or on bands as narrow as its electrons' and holes', whose masses depend strongly on the functional, and whose real carriers often hop as small polarons."}}, "run_times": {"this_property": ["r²SCAN+rVV10 single point with band energies, 4 runs (46 atoms, 24 k-points): from 17 s (bands at 62 k-points) to 91 s (bands at 320 k-points) on 16 vCPUs, summing to 2.9 min.", "BoltzTraP2, band interpolation and Boltzmann transport (46 atoms, 6 bands, 266 irreducible k-points): 3 s on 4 vCPUs (AMD EPYC).", "Together these used 47 vCPU-minutes."]}}